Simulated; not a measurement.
{"formula": "Ca2AgOsO6", "space_group": "R3", "property": "Bader charges", "method": {"name": "r²SCAN, with Bader's analysis of the density", "program": "our DFT code", "known_error": "In our tests on over 100 crystals, our DFT code's and VASP's mean charges of an element differed by 0.01 e in the median, and by about 0.3 e at most, in perchlorates, where our DFT code's match a calculation with all the electrons."}, "notes": ["A Bader charge is not an oxidation state: in a salt it's usually smaller, and in an alloy it also counts how the atoms share the space.", "Our own script averages the atoms' charges, and gives any maximum of the density on a bond between two like atoms of a non-metal or metalloid to those atoms.", "Electrons between the atoms, as in an electride, count as an atom's unless the density has a maximum there.", "The values leave out spin–orbit coupling.", "The remaining notes are on the crystal's structure and ground state.", "Without a U, r²SCAN can turn an insulating oxide or halide with moments into a metal.", "The magnetic orders were compared without spin–orbit coupling, which is strong on Os, and can change which is lowest.", "r²SCAN can give a metal moments that are too large, or that the real one lacks, and can choose the wrong order."], "caution": "The crystal's structure or ground state is in some doubt; see the notes after the results.", "values": {"mean_charges_e": {"Ag": 0.77, "Ca": 1.61, "Os": 2.68, "O": -1.11}, "mean_basin_volumes_Å3": {"Ag": 18.1, "Ca": 12.0, "Os": 9.7, "O": 13.7}}, "structure": {"cell": {"a": 5.663, "c": 14.472}, "sites": [["Ag", "3a", 0, 0, 0], ["Ca", "3a", 0, 0, 0.2287], ["Ca", "3a", 0, 0, 0.7385], ["Os", "3a", 0, 0, 0.527], ["O", "9b", 0.0713, 0.3676, 0.1275], ["O", "9b", 0.0655, 0.6581, 0.2781]], "relaxed_in": "r²SCAN", "starting_structure": "a calculated one from the Alexandria database"}, "ground_state": {"method": "r²SCAN", "program": "our DFT code", "energy_above_hull_meV_per_atom": 14, "magnetic_order": "ferromagnetic"}, "notes_on_the_results": {"notes": ["The remaining notes are on the crystal's structure and ground state.", "The crystal's relaxation moved far from the starting structure.", "The Os ions lie on a symmetry axis and, by a rough count from the net moment, may have their d level partly filled. Uniform strains that split it led to no clearly lower state, but no run started from a Jahn–Teller distortion that alternates from ion to ion. So r²SCAN could have missed a gap that needs such a distortion, or an order of the orbitals or charges."]}, "run_times": {"this_property": ["Our DFT code, r²SCAN single point with Bader charges (10 atoms, 784 k-points, spin-polarised): 54 s on 16 vCPUs (Intel Xeon)."]}}